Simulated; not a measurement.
{"formula": "SrGaSn", "space_group": "P3m1", "property": "orbital make-up of the electronic states", "method": {"name": "r²SCAN, with Löwdin's projections of the states", "program": "our DFT code", "known_error": "In our tests on 61 crystals, our DFT code and VASP agreed within 0.05 eV on a centre and 1 point on a share nine times in ten, but another choice of orbitals often changes a share by 10 to 60% of itself, and typically moves a centre by 0.1 eV, or by 0.3 for an early metal's d and 0.7 for a metal's p."}, "notes": ["Our DFT code projects the states on free atoms' orbitals, made orthogonal by Löwdin's method, and our own script averages over energy, so counts and shares are approximate.", "A shell's centre is the mean energy of the middle 80% of its filled states, over all its element's atoms, and its marks are the means around their 10% and 90% points. Its count includes its share of the bonds, so a formally empty shell has one too.", "Energies are from the Fermi level, and states are counted down to −17 eV. A shell may have gaps between its marks, so its centre is a mean and needn't be a level. Weight in a distant band can pull a mark far out, and the centre too.", "Densities of states are of both spins, and are converged to about 5%, except beside narrow peaks and in dips. Those at the Fermi level are averaged over about 0.1 eV, so beside a steep edge they take in its tail.", "The rest of the states lies in shells that aren't named, such as most elements' outer s, or in no orbital, as between the atoms. Most metals' empty p shells aren't projected on, so their neighbours' counts and shares take in part of that weight.", "The empty d shell of Sr is projected on for the shares, and not for the counts.", "The d shell of Sr is wide enough to take in part of the neighbours' states, so its weight at the Fermi level can be too high.", "These states are calculated without spin–orbit coupling, which would split Sn 5p."], "structure": {"cell": {"a": 4.508, "c": 4.915}, "sites": [["Sr", "1a", 0, 0, 0], ["Ga", "1b", "1/3", "2/3", 0.4075], ["Sn", "1c", "2/3", "1/3", 0.5438]], "relaxed_in": "r²SCAN", "starting_structure": "a calculated one from the Alexandria database"}, "values": {"filled_shells": {"Ga 4s": {"electrons_per_atom": 1.3, "centre_eV": -6.67, "lower_mark_eV": -9.4, "upper_mark_eV": -2.9}, "Ga 4p": {"electrons_per_atom": 2.5, "centre_eV": -2.73, "lower_mark_eV": -7.6, "upper_mark_eV": -0.7}, "Sn 5s": {"electrons_per_atom": 1.3, "centre_eV": -7.81, "lower_mark_eV": -9.6, "upper_mark_eV": -3.9}, "Sn 5p": {"electrons_per_atom": 3.2, "centre_eV": -2.66, "lower_mark_eV": -6.4, "upper_mark_eV": -1.0}}, "states_at_the_fermi_level_per_eV_per_atom": 0.37, "mean_states_per_eV_per_atom_in_ranges_from_the_fermi_level": {"−1.5 to 0 eV": 0.35, "−0.3 to 0 eV": 0.32, "0 to 0.3 eV": 0.44, "0 to 1.5 eV": 0.38}, "shares_at_the_fermi_level_percent": {"Sr 4d": 43, "Sn 5p": 24, "Ga 4p": 24, "Ga 4s": 3, "Sn 5s": 1, "the rest": 5}, "states_at_the_fermi_level_per_eV_per_atom_of_its_element": {"Sr 4d": 0.47, "Ga 4s": 0.039, "Ga 4p": 0.27, "Sn 5s": 0.013, "Sn 5p": 0.27}}, "ground_state": {"method": "r²SCAN", "program": "our DFT code", "energy_above_hull_meV_per_atom": 32, "magnetic_order": "none"}, "notes_on_the_results": {"notes": ["Within 1.5 eV of the Fermi level the density of states, per eV and atom and averaged over about 0.1 eV, is highest (0.57) at the upper end of that range. Within 1.5 eV of the Fermi level it is lowest (0.26) at +0.70 eV.", "The remaining notes are on the crystal's structure and ground state.", "The crystal lies 32 meV per atom above another structure of this formula, a measured one (COD 1539879) in space group P6_3/mmc."]}, "run_times": {"this_property": ["Our DFT code, r²SCAN single point with density of states, 2 runs (3 atoms, 567 k-points, 4,046-point k-mesh for the density of states): 23 to 24 s each on 4 vCPUs (AMD EPYC).", "Of these, the runs added for the analysis of the shells (methods run: r²SCAN) used 96 vCPU-seconds.", "Of these, the runs added for the analysis of the Fermi level (methods run: r²SCAN) used 92 vCPU-seconds.", "A calculation may also rest on runs that weren't added for it."]}}